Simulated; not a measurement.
{"formula": "Zn2MnSiO6", "space_group": "P2_1", "property": "magnetic ground state among collinear orders", "method": {"name": "r²SCAN+U (U = 1.7 eV on Mn)", "program": "dft", "known_error": "On oxides and halides with a U in our tests, it told rightly whether a magnet has a net moment or is an antiferromagnet in 158 of 184, missed measured ordered moments by 0.3 μB on average, and gave an order to 10 of 11 that really have none. Its competing phases and elements may have used any of our builds. Put on one zero, their energies agreed within 0.13 meV per atom in nine of ten, but about one magnetic run in fifty ended in another state."}, "notes": ["The moments are spins alone, and a site's is that within a sphere whose radius is about 0.4 of its atom's shortest bond.", "A label such as Mn1 counts that element's sites, in the structure's order.", "In our tests on oxides, the gap in r²SCAN with a U missed measured ones by 0.5 eV on average, and was about as often too wide as too narrow."], "caution": "Some of these results are doubtful; see the notes after them.", "structure": {"cell": {"a": 7.751, "b": 5.137, "c": 11.099, "beta": 96.54}, "sites": [["Zn", "2a", 0.0464, 0, 0.0745], ["Zn", "2a", 0.093, 0.1731, 0.719], ["Zn", "2a", 0.4013, 0.9826, 0.2589], ["Zn", "2a", 0.4263, 0.1675, 0.9404], ["Mn", "2a", 0.2108, 0.345, 0.4546], ["Mn", "2a", 0.333, 0.8349, 0.5366], ["Si", "2a", 0.2244, 0.4879, 0.1698], ["Si", "2a", 0.2803, 0.6823, 0.8171], ["O", "2a", 0.0899, 0.6315, 0.0679], ["O", "2a", 0.1034, 0.513, 0.7932], ["O", "2a", 0.1286, 0.4842, 0.2954], ["O", "2a", 0.1298, 0.648, 0.5223], ["O", "2a", 0.2355, 0.9765, 0.8558], ["O", "2a", 0.248, 0.1475, 0.5962], ["O", "2a", 0.2569, 0.1911, 0.1261], ["O", "2a", 0.2687, 0.0206, 0.3925], ["O", "2a", 0.3892, 0.6863, 0.6982], ["O", "2a", 0.405, 0.6451, 0.1885], ["O", "2a", 0.4092, 0.5446, 0.9257], ["O", "2a", 0.4182, 0.5128, 0.4652]], "relaxed_in": "r²SCAN+U (U = 1.7 eV on Mn)", "starting_structure": "a calculated one from the Materials Project"}, "values": {"magnetic_order": "ferromagnetic", "kind_of_order_is_decided_in_this_method": false, "net_moment_μB_per_formula_unit": 3.0, "magnetisation_T": 0.32, "site_moments_μB": {"Mn1": 2.6, "Mn2": 2.67, "O8": -0.03, "O6": -0.04, "O12": -0.06, "O4": -0.04}, "list_of_orders": [{"order": "parallel spins", "energy_meV_per_magnetic_atom": 0}, {"order": "spins opposed in none of the Mn–Mn pairs at 2.82 Å, none at 2.91 Å, none at 3.98 Å, none at 7.22 Å and all at 10.69 Å", "energy_meV_per_magnetic_atom": 0.0}, {"order": "spins opposed in none of the Mn–Mn pairs at 2.82 Å, all at 2.91 Å, half at 3.98 Å, all at 7.22 Å and half at 10.69 Å", "energy_meV_per_magnetic_atom": 4.2}, {"order": "spins opposed in none of the Mn–Mn pairs at 2.82 Å, all at 2.91 Å, half at 3.98 Å, none at 7.22 Å and half at 10.69 Å", "energy_meV_per_magnetic_atom": 4.2}, {"order": "spins opposed in all of the Mn–Mn pairs at 2.82 Å, all at 2.91 Å, none at 3.98 Å, all at 7.22 Å and none at 10.69 Å", "energy_meV_per_magnetic_atom": 4.4}]}, "ground_state": {"method": "r²SCAN+U", "program": "dft", "energy_above_hull_meV_per_atom": 84}, "notes_on_the_results": {"notes": ["By their coarse meshes of k-points, the list's energies can be several meV off.", "The crystal's relaxation moved far from the starting structure.", "The crystal's relaxation began in space group P2_1/c with 40 atoms in the primitive cell, and didn't keep that symmetry.", "The magnetic order is undecided, since an order that lay near or below parallel spins in rougher runs has no final run on this structure. The values are for the lowest that has one.", "This is the lowest state found from 15 collinear starts. The list's distances and energies, per Mn, are from rougher runs with fewer k-points, on the structure to which parallel spins first relaxed. With the two compared states relaxed and with the full k-points, the best other state (spins opposed in all of the pairs at 2.82 Å, all at 2.91 Å, none at 3.98 Å, all at 7.22 Å and none at 10.69 Å) lies 1.0 meV per Mn higher. The gap depends on the magnetic order: on the k-points of the final runs in r²SCAN+U, an order with opposed spins at +1.0 meV per Mn has a gap about 0.3 eV wider than the given order's. The list leaves out further states, from +4.4 up.", "Parallel spins gain 11.0 meV per Mn by a distortion that changes the crystal's symmetry, to which an opposed order led.", "Another order, which lay level with parallel spins in the rougher runs, has no final run on this state's structure. So their lead may be smaller."]}}